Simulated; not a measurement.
{"formula": "SrSeO4", "space_group": "I4_1/amd", "property": "electric field gradients and quadrupole couplings", "method": {"name": "r²SCAN", "program": "dft", "known_error": "In our tests on 74 crystals, 83 quadrupole couplings of various elements lay typically 10% from the measured ones, and within 25% four times in five, though small ones can be far off."}, "notes": ["The gradients are for atoms at rest. Vzz is the tensor's principal value of largest size. A coupling is the size of eQVzz/h, for the isotope's tabulated quadrupole moment Q (Stone, IAEA, INDC(NDS)-0833, 2021).", "The remaining notes are on the crystal's structure and ground state.", "The gap in r²SCAN is typically 20 to 30% too narrow, by our tests."], "structure": {"origin_choice": 2, "cell": {"a": 7.501, "c": 6.613}, "sites": [["Sr", "4a", 0, 0.75, 0.125], ["Se", "4b", 0, 0.25, 0.375], ["O", "16h", 0, 0.0768, 0.2224]], "relaxed_in": "r²SCAN", "starting_structure": "a calculated one from the Open Quantum Materials Database"}, "values": {"sites": {"Sr": {"Vzz_1e21_V_per_m2": -3.34, "asymmetry": 0.0, "isotope": "87Sr", "quadrupole_coupling_size_MHz": 24.6, "highest_NQR_line_MHz": 4.1}, "Se": {"Vzz_1e21_V_per_m2": -0.78, "asymmetry": 0.0}, "O": {"Vzz_1e21_V_per_m2": 17.4, "asymmetry": 0.0, "Vzz_axis": "towards a neighbouring Se", "isotope": "17O", "quadrupole_coupling_size_MHz": 10.7, "highest_NQR_line_MHz": 3.22}}}, "ground_state": {"method": "r²SCAN", "program": "dft", "energy_above_hull_meV_per_atom": 27, "magnetic_order": "none"}, "notes_on_the_results": {"notes": ["Among the atoms of O, Vzz lies along 4 different directions.", "By Löwdin's projections, O's p orbital along the axis of Vzz holds 1.37 electrons, and the two across it 1.80 each on average. These counts move charge from anions to cations, so they compare only between sites with like neighbours, and to about 0.03 electron. In our tests such counts followed large changes of a gradient, but not always those of about 10%.", "The remaining notes are on the crystal's structure and ground state.", "The crystal lies 27 meV per atom above another structure of this formula, a measured one (COD 9014342) in space group P2_1/c."]}, "run_times": {"this_property": ["r²SCAN single point with electric field gradients (12 atoms, 6×6×6 k-mesh): 6 s on 4 vCPUs (AMD EPYC).", "r²SCAN single point (12 atoms, 6×6×6 k-mesh): 9 s on 4 vCPUs (AMD EPYC).", "Together these used 60 vCPU-seconds."]}}